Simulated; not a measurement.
{"series": "Core levels of the products of the adsorption of O2 on NHx-ended silicon nitride", "what_changes": "its form and face", "about": "These values are gathered from the members' own records, and the series may have further members that aren't given here. A pair of members is compared in the methods that have both. The methods disagree on it if two put it in opposite orders, each by more than any stated margin, and it's otherwise too close to tell if one is within that margin. Signs are counted likewise. A percentage is null where the mean size is within the margin. Agreement between methods doesn't show that they're right.", "quantities": [{"quantity": "O 1s binding energy from the clean face's vacuum level, in eV", "methods_and_checks": ["Plane-wave PAW DFT in VASP 6.6.1, as the difference of total energies with and without a core hole, corrected on a surface for the hole's periodic images. Each functional takes the same structure, which r²SCAN+rVV10 in our DFT code relaxed, mostly from a learned potential's proposal. Each element's binding energies are tied to one measured line, so the functionals' agreement on their size shows little, and it's their changes between members that test them. The runs have a frozen core, and on our test molecules r²SCAN's 2p shifts of Al, Si, P and S were on average 6 to 7% larger than all-electron PySCF's, by up to 0.6 eV, and some metals' were off by as large a share or more. A small shift whose initial- and final-state parts nearly cancel can be off by a larger one. A member with unlike atoms of an element gives the sort that its note names. Unless the quantity names an element, that atom can be of another element from one member to the next, as the one that binds comes first. Outside metals each face has its own zero, its vacuum level, so a change of binding energy between faces includes that of their potentials, and spectra wouldn't show it as it stands. Members can differ in their site and coverage, and their own records have the known errors."], "members": [{"member": "β-Si₃N₄(10-10) with 4.5 NH₂ and 4.5 NH per nm²", "note": "1s of O, bonded to Si of the surface; its own record has a doubt; its sort is unchecked against measurements. Its energy was slow to settle, probably as electrons drifted into a level that the hole pulls down, so every functional's value may include some or all of that transfer. Its values, but for PBEsol's, are from a second start, which stops sooner, with less transfer of electrons, and where a transfer is real the first may be the better.", "r²SCAN": 533.6, "HSE06": 533.49, "PBEsol": 533.77}, {"member": "amorphous Si₃N₄ with 4.3 NH₂ and 4.3 NH per nm²", "note": "1s of O in O2, bonded to O, and to Si of the surface; its own record has a doubt; its sort is unchecked against measurements. Its energy was slow to settle, probably as electrons drifted into a level that the hole pulls down, so every functional's value may include some or all of that transfer.", "r²SCAN": 534.45, "HSE06": 534.55, "PBEsol": 534.53}], "agreement": {"margin": 0.1, "all methods": {"on_each_member's_sign": {"agree": 2, "disagree": 0}, "on_each_pair's_order": {"agree": 1, "disagree": 0}}, "HSE06 against r²SCAN": {"on_each_member's_sign": {"agree": 2, "disagree": 0}, "on_each_pair's_order": {"agree": 1, "disagree": 0}, "mean_difference": -0.005, "mean_absolute_difference_as_percent_of_the_mean_size": 0.0, "mean_absolute_difference_in_changes_between_members_as_percent_of_their_mean_size": 24.7}, "PBEsol against r²SCAN": {"on_each_member's_sign": {"agree": 2, "disagree": 0}, "on_each_pair's_order": {"agree": 1, "disagree": 0}, "mean_difference": 0.125, "mean_absolute_difference_as_percent_of_the_mean_size": 0.0, "mean_absolute_difference_in_changes_between_members_as_percent_of_their_mean_size": 10.6}}}, {"quantity": "shift from the substrate's own line, of a surface atom that the species has changed, in eV", "methods_and_checks": ["Plane-wave PAW DFT in VASP 6.6.1, as the difference of total energies with and without a core hole, corrected on a surface for the hole's periodic images. Each functional takes the same structure, which r²SCAN+rVV10 in our DFT code relaxed, mostly from a learned potential's proposal. Each element's binding energies are tied to one measured line, so the functionals' agreement on their size shows little, and it's their changes between members that test them. The runs have a frozen core, and on our test molecules r²SCAN's 2p shifts of Al, Si, P and S were on average 6 to 7% larger than all-electron PySCF's, by up to 0.6 eV, and some metals' were off by as large a share or more. A small shift whose initial- and final-state parts nearly cancel can be off by a larger one. A member with unlike atoms of an element gives the sort that its note names. Unless the quantity names an element, that atom can be of another element from one member to the next, as the one that binds comes first. Outside metals each face has its own zero, its vacuum level, so a change of binding energy between faces includes that of their potentials, and spectra wouldn't show it as it stands. Members can differ in their site and coverage, and their own records have the known errors."], "members": [{"member": "β-Si₃N₄(10-10) with 4.5 NH₂ and 4.5 NH per nm²", "note": "2p3/2 of surface Si bonded to 3 N, and to O of the species; its sort is unchecked against measurements", "r²SCAN": -0.31, "HSE06": -0.33, "PBEsol": -0.29}, {"member": "amorphous Si₃N₄ with 4.3 NH₂ and 4.3 NH per nm²", "note": "2p3/2 of surface Si bonded to 3 N, and to O of the species; its sort is unchecked against measurements", "r²SCAN": -0.11, "HSE06": -0.08, "PBEsol": -0.11}], "agreement": {"margin": 0.1, "all methods": {"on_each_member's_sign": {"agree": 1, "disagree": 0, "too_close_to_tell": 1}, "on_each_pair's_order": {"agree": 1, "disagree": 0}}, "HSE06 against r²SCAN": {"on_each_member's_sign": {"agree": 1, "disagree": 0, "too_close_to_tell": 1}, "on_each_pair's_order": {"agree": 1, "disagree": 0}, "mean_difference": 0.005, "mean_absolute_difference_as_percent_of_the_mean_size": 11.9, "mean_absolute_difference_in_changes_between_members_as_percent_of_their_mean_size": 25.0}, "PBEsol against r²SCAN": {"on_each_member's_sign": {"agree": 2, "disagree": 0}, "on_each_pair's_order": {"agree": 1, "disagree": 0}, "mean_difference": 0.01, "mean_absolute_difference_as_percent_of_the_mean_size": 4.8, "mean_absolute_difference_in_changes_between_members_as_percent_of_their_mean_size": 10.0}}}]}